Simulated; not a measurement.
{"formula": "Sc4ZrAl5", "space_group": "P4/mmm", "property": "electric field gradients and quadrupole couplings", "method": {"name": "r²SCAN", "program": "dft", "known_error": "In our tests on 74 crystals, 83 quadrupole couplings of various elements lay typically 10% from the measured ones, and within 25% four times in five, though small ones can be far off."}, "notes": ["The gradients are for atoms at rest. Vzz is the tensor's principal value of largest size. A coupling is the size of eQVzz/h, for the isotope's tabulated quadrupole moment Q (Stone, IAEA, INDC(NDS)-0833, 2021). A site's number counts its element's sites in the structure's order."], "caution": "Some of these results are doubtful; see the notes after them.", "values": {"sites": {"Sc1": {"Vzz_1e21_V_per_m2": -0.19, "asymmetry": 0.0, "isotope": "45Sc", "quadrupole_coupling_size_MHz": 1.01, "highest_NQR_line_MHz": 0.216}, "Sc2": {"Vzz_1e21_V_per_m2": 0.19, "asymmetry": 0.0, "isotope": "45Sc", "quadrupole_coupling_size_MHz": 1.01, "highest_NQR_line_MHz": 0.216}, "Zr": {"Vzz_1e21_V_per_m2": 1.78, "asymmetry": 0.0, "isotope": "91Zr", "quadrupole_coupling_size_MHz": 7.57, "highest_NQR_line_MHz": 2.27}, "Al1": {"Vzz_1e21_V_per_m2": 0.06, "asymmetry": 0.0, "Vzz_axis": "along c", "isotope": "27Al", "quadrupole_coupling_size_MHz": 0.209, "highest_NQR_line_MHz": 0.063}, "Al2": {"Vzz_1e21_V_per_m2": -0.46, "asymmetry": 0.0, "Vzz_axis": "along c", "isotope": "27Al", "quadrupole_coupling_size_MHz": 1.63, "highest_NQR_line_MHz": 0.489}, "Al3": {"Vzz_1e21_V_per_m2": 0.1, "asymmetry": 0.0, "Vzz_axis": "along c", "isotope": "27Al", "quadrupole_coupling_size_MHz": 0.367, "highest_NQR_line_MHz": 0.11}}}, "structure": {"cell": {"a": 3.347, "c": 17.092}, "sites": [["Sc", "2g", 0, 0, 0.2024], ["Sc", "2g", 0, 0, 0.4009], ["Zr", "1a", 0, 0, 0], ["Al", "1d", 0.5, 0.5, 0.5], ["Al", "2h", 0.5, 0.5, 0.1018], ["Al", "2h", 0.5, 0.5, 0.3018]], "relaxed_in": "r²SCAN", "starting_structure": "a calculated one from the Alexandria database"}, "ground_state": {"method": "r²SCAN", "program": "dft", "energy_above_hull_meV_per_atom": 46, "magnetic_order": "none"}, "notes_on_the_results": {"notes": ["By Löwdin's projections, Al1's p orbital along the axis of Vzz holds 0.83 electrons, and the two across it 0.83 each on average; Al2's p orbital along the axis of Vzz holds 0.82 electrons, and the two across it 0.79 each on average; Al3's p orbital along the axis of Vzz holds 0.83 electrons, and the two across it 0.83 each on average. These counts move charge from anions to cations, so they compare only between sites with like neighbours, and to about 0.03 electron. In our tests an imbalance of under 0.2 electron followed the gradient poorly.", "At Sc1, Sc2 and Zr, a coarser mesh of k-points may change the gradient by up to a quarter, or by 0.04 × 10²¹ V/m² where it is small."]}, "run_times": {"this_property": ["r²SCAN single point with electric field gradients (10 atoms, 2,028 k-points): 9 s on 16 vCPUs (AMD EPYC).", "r²SCAN single point with electric field gradients (10 atoms, 968 k-points): 21 s on 4 vCPUs (AMD EPYC).", "r²SCAN single point (10 atoms, 484 k-points): 15 s on 4 vCPUs (AMD EPYC).", "Together these used 4.8 vCPU-minutes."]}}